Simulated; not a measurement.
{"formula": "LaAu2Sb", "space_group": "Pmmn", "property": "Mössbauer parameters", "of": {"nucleus": "121Sb"}, "method": {"name": "r²SCAN", "program": "dft", "known_error": "In our tests its isomer shifts missed 16 measured ones by 0.5 mm/s on average, and its quadrupole couplings missed 83 measured ones of various elements, three of them Sb's, by 10% in the median."}, "notes": ["The parameters are for atoms at rest. Velocities are for the γ ray of 37.13 keV. The coupling is eQVzz, for the ground level's tabulated quadrupole moment Q of −543 mb (Stone, IAEA, INDC(NDS)-0833, 2021).", "The isomer shift is against InSb, from the density at the nucleus by a straight line that is fitted to the measured shifts of 16 sites. In our tests that line put InSb itself at +0.47 mm/s, and not at zero. How well it ranks similar crystals hasn't been tested.", "Spin–orbit coupling is left out, which can move the gradients at and beside Au and Sb. In our tests it moved some heavy elements' by next to nothing, and Bi's in Bi₂Se₃ by over half."], "values": {"sites": {"Sb": {"isomer_shift_mm_per_s": -0.52, "quadrupole_coupling_mm_per_s": -5.37, "Vzz_1e21_V_per_m2": 12.2, "asymmetry": 0.38, "Vzz_axis": "along a"}}}, "structure": {"origin_choice": 2, "cell": {"a": 4.79, "b": 6.862, "c": 5.885}, "sites": [["La", "2a", 0.25, 0.25, 0.1337], ["Au", "4e", 0.25, -0.0027, 0.6722], ["Sb", "2b", 0.25, 0.75, 0.2805]], "relaxed_in": "r²SCAN", "starting_structure": "a calculated one from the Alexandria database"}, "ground_state": {"method": "r²SCAN", "program": "dft", "energy_above_hull_meV_per_atom": 128, "magnetic_order": "none"}, "notes_on_the_results": {"notes": ["By Löwdin's projections, Sb's valence shell holds 1.70 s and 3.67 p electrons, of which the p orbital along the axis of Vzz holds 1.16 electrons, and the two across it 1.26 each on average. These counts move charge from anions to cations, so they compare only between sites with like neighbours, and to about 0.03 electron. In our tests an imbalance of under 0.2 electron followed the gradient poorly. In a few test crystals an s electron was worth about −19 mm/s of shift, and a p electron +1."]}, "run_times": {"this_property": ["r²SCAN single point with electric field gradients, 2 runs (8 atoms): 13 s (980 k-points) and 22 s (2,080 k-points) on 16 vCPUs (AMD EPYC).", "r²SCAN single point (8 atoms, 420 k-points): 35 s on 4 vCPUs (Intel Xeon).", "Together these used 12 vCPU-minutes."]}}